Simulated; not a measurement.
{"formula": "Sr2(CN2)Cl2", "space_group": "C2/m", "property": "point defect", "of": {"defect": "Gd on Sr's site"}, "method": {"name": "HSE06 supercell at one k-point, with the atoms held where r²SCAN left them after a search in PBEsol, and corrected for its size, with the 4f electrons of Gd held in the core, as many as Gd³⁺ has", "program": "VASP 6.6.1, with our DFT code for the band gap and the permittivities, and pydefect 0.10.1 for the correction", "known_error": "This sort of defect wasn't checked systematically, but donors' levels deeper than 0.1 eV were 0.3 eV from measured ones on average, and anion vacancies' 0.5 eV; any level at which the 4f shell of Gd gains or loses an electron is missing, and so is any charge that needs one."}, "notes": ["Charges from +1 to −3 were calculated, in a supercell of 56 atoms whose images lie 11.2 Å apart. There, at one mean-value k-point, away from Γ, VASP relaxed 19 defect structures with PBEsol, and then, with r²SCAN, the best at each charge that the defect held. A relaxation stops, often at its first step in the second functional, once it is predicted to gain under 4 meV more in the first or 8 meV in the second, and that gain is counted. One that runs out of steps may have up to 50 meV left. The size correction (after Kumagai and Oba) uses a static permittivity of 6.3 to 7.9 by axis.", "The 4f electrons of Gd are held in the core, so any band edge, level or trapping that they would bring is left out.", "This Gd has its usual valence at a charge of +1, so at −1 the last electrons may be trapped on the host's atoms beside it. Only the nearest neighbours are listed, so longer bonds may be left out.", "The remaining notes are on the crystal's structure and ground state.", "The gap in r²SCAN is typically 20 to 30% too narrow, by our tests."], "caution": "Some of these results are doubtful; see the notes after them.", "values": {"host_band_gap_eV": 5.46, "stable_charges": null, "transition_levels": [{"charges": "+1/-1", "above_valence_band_eV": null, "below_conduction_band_eV": null}]}, "structure": {"cell": {"a": 9.655, "b": 4.267, "c": 7.275, "beta": 97.98}, "sites": [["Sr", "4i", 0.3179, 0, 0.2284], ["C", "2a", 0, 0, 0], ["N", "4i", 0.1151, 0, 0.946], ["Cl", "4i", 0.37, 0, 0.6488]], "relaxed_in": "r²SCAN", "starting_structure": "a measured one from the Crystallography Open Database"}, "ground_state": {"method": "r²SCAN", "program": "our DFT code", "energy_above_hull_meV_per_atom": 0, "magnetic_order": "none"}, "notes_on_the_results": {"notes": ["VASP then ran HSE06 on five of the defect's structures and on the perfect cell, with the atoms held. Those are the states that were stable in r²SCAN or might become so, and the hybrid hasn't tested any other charge. The valence-band top is the perfect cell's highest level, moved by r²SCAN's step from its k-point to the true top, and the gap of 5.5 eV is HSE06's by our DFT code.", "As the Fermi level rises through the gap, the defect's charge seems to go from +1 to −1. (+1/−1) isn't settled: at a charge of 0, the study in r²SCAN, with self-interaction taken out, traps its electron, and the hybrid binds it less than that study does, and by under 0.6 eV if at all, on a structure from that study. Whatever that state's energy, the charges +1 and −1 cross 4.50 eV above the valence-band top and 0.97 eV below the conduction-band bottom, so the donor level is at least that deep. The charge of −1 may not be stable at all, since the state at a charge of 0 may lie lower.", "Counting from the valence-band top, the study from r²SCAN's energies, in the same gap, has (+1/0) at 3.44 eV. That study's energy at a charge of 0 isn't plain r²SCAN's, whose self-interaction tends to spread a carrier. The trapped electron's energy is taken from its orbital, as calculated in the same structure without that carrier. Not all of that study's levels are settled.", "At a charge of +1, it has 3 N at 2.36 to 2.39 Å and 4 Cl at 2.89 to 2.94 Å, where Sr had 3 N at 2.62 Å and 4 Cl at 3.02 Å. At a charge of −1, it has 3 N at 2.23 to 2.47 Å, 1 C at 2.44 Å and 3 Cl at 2.94 to 3.18 Å, where Sr had 3 N at 2.62 Å and 4 Cl at 3.02 Å (of which 1 Cl is now 3.36 Å away), and lies 0.5 Å off the site.", "With self-interaction taken out, the study in r²SCAN traps an electron 2.02 eV from the conduction-band bottom, at a charge of 0. Methods can differ by half an eV or more on such a carrier, even on one structure.", "These further numbers aren't settled. A state at a charge of 0 isn't counted, since a carrier is bound less than in r²SCAN with its self-interaction taken out. If it is counted, then by HSE06's own states, at +1, 0, −1, −2 and −3, the metastable (+1/0) lies 0.38 eV below the conduction-band bottom.", "No starting structure put a second electron into the first one's distortion, so a state with two may lie lower than any here, which would deepen its level or add one.", "HSE06 often makes so wide a gap too narrow, by a few tenths of an eV or, in the widest, by over 2 eV, so levels may lie further from one edge or both than is given, and one just inside the true gap may be missed."]}, "run_times": {"this_property": ["Our DFT code, r²SCAN single point (7 atoms, 72 k-points): 5 s on 4 vCPUs (AMD EPYC).", "Our DFT code, HSE06 single point with band energies (7 atoms, 36 k-points, bands at 3 k-points): 30 s on 16 vCPUs (Intel Xeon).", "Our DFT code, r²SCAN single point with band energies (7 atoms, 162 k-points, bands at 4 k-points): 5 s on 4 vCPUs (AMD EPYC).", "Our DFT code, r²SCAN DFPT Γ-point phonons, permittivity and Born charges with their ground state (7 atoms, 72 k-points, further k-points of its own for the field's response): 8 s on 16 vCPUs (AMD EPYC).", "pydefect, finite-size charge corrections, 31 runs: 1 to 3 s each on 4 vCPUs, summing to 73 s.", "Its runs, timed or not, include those on the perfect crystal, and the semilocal search for the defect's structures."]}}